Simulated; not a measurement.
{"film": "amorphous Ta₃N₅", "guest": "Ge", "charge": "+4", "method": "Plane-wave PAW DFT in our DFT code, at Γ, in fixed periodic cells with one added atom of the guest. Many starts were proposed by a learned potential, and r²SCAN found every structure here, with a cutoff of 330 eV, coarse grids and a held total spin. Energies are single points at those structures, with a free spin and the program's search for lower electronic states, in r²SCAN, r²SCAN+rVV10 and PBEsol at 570 eV, and in HSE06 and DD-PBE0 at 510 eV. (The cutoffs are smooth, and the program's warnings quote their upper ends, 10% higher.) Another method may prefer another site, spin or path than r²SCAN's. DD-PBE0 is PBE0 with 1/ε∞ of exact exchange, here 0.11. A full shell with a wide gap was tested for a magnetic state only in r²SCAN. There is no spin–orbit coupling, and no thermal or zero-point term. A cell's highest filled and lowest empty Kohn–Sham levels are given where they lie at the guest, shifted for its images, which can put them outside the gap.", "cells": "The film is modelled by 5 periodic cells, with no surface, which were chosen from 8 for a low energy and a wide gap. They were quenched from the melt, with springs to keep hot anions from pairing: 3 by the learned potential NEP89, under 1 GPa, at a median of about 40 K/ps and 2 by the learned potential PET-MAD-S 1.6 at a median of about 300 K/ps. The learned potential PET-MAD-S 1.6 then annealed each briefly and kept whichever of 230 or more local disturbances lowered it, and r²SCAN+rVV10 relaxed it to zero stress. This record uses 2 of them.", "check_against_measurements": "This film and charge haven't been checked. In the method's main check, which it missed, singly charged ions' barriers in SiO₂ and As₂Se₃ were about a quarter too low. Six looser comparisons were from 56% too low to 31% too high, and four disputed or doubtful measurements were missed by factors of 2 to 9.", "known_errors": "Cells' barriers scatter by a median 21% of their mean. A missed chain leaves a barrier too high, and a missed site too low. Searched twice as hard from another seed, 11 barriers under 2.8 eV moved by a mean of 7% (37% at worst). Higher ones are usually too high: 11 moved by a mean of 12% (39% at worst), mostly downwards. The RPA, at r²SCAN's structures, differed from 113 full shells' barriers by a mean of 4%, and VASP's r²SCAN from 14 barriers by 1%. In cells four times as large, 9 barriers at charge +1 moved by a mean of 1.4%, and 3 other saddles weren't found again. Real films have rarer and deeper traps, and other defects, than a few small cells do.", "film_alone": {"atoms_in_a_cell": {"N": 70, "Ta": 42}, "density_g_per_cm3": 10.28, "r²SCAN_permittivity_at_Γ_as_a_median_of_three_cells": {"static": 42.15, "optical": 8.98}, "gap_at_Γ_eV": {"r²SCAN": 1.71, "r²SCAN+rVV10": 1.7, "PBEsol": 1.41, "HSE06": 2.33, "DD-PBE0": 2.14}}, "definitions": "A cell's barrier is the highest top on the lowest chain of hops found that takes the guest from its lowest site to a site at least 10 Å away, and counts from the lowest site. The search, in r²SCAN, pulled the guest from the low sites in many directions, ran elastic bands between some of them, converged the saddles that mattered, and relaxed to both sides of each. The other methods were run only at the first site and r²SCAN's one or two highest tops, so they can miss their own highest. It's that atom's own barrier, with no field and no other defect. The charge is the whole cell's, and the barrier has no correction for its images. The film's strain energy is that of its atoms as they stand, with the guest taken away, over the untouched film. Its lasting change compares the last site with the first, each emptied and relaxed. Two of the film's atoms count as bonded up to 0.33 Å over their covalent radii's sum, unless both are Si, Ge, B or P and they share two or more N, O or C neighbours. A bond is listed as broken or made only if their distance also changes by over 0.5 Å, and a metal's contacts with metals, Si or Ge aren't listed.", "this_charge's_mean_energy_over_the_stablest_at_mid-gap_eV": {"r²SCAN": 0.0, "HSE06": 0.0}, "mean_barrier_eV": {"r²SCAN": 4.81, "r²SCAN+rVV10": 4.79, "PBEsol": 4.15, "HSE06": 4.84, "DD-PBE0": 4.66}, "methods_spread_percent_of_r²SCAN's": 14, "methods_agree_on_the_cells'_order": true, "rates": {"about": "log₁₀ of the rate a second of such a move, from each method's mean barrier, with an assumed prefactor of 10¹³ a second, no field, and the film and the charge unchanged. An error of 0.2 eV is 1.5 powers of ten at 400 °C.", "100 °C": {"r²SCAN": -52.0, "r²SCAN+rVV10": -51.7, "PBEsol": -43.1, "HSE06": -52.4, "DD-PBE0": -49.9, "r²SCAN's_slowest_and_fastest_cells": [-58.8, -45.2]}, "400 °C": {"r²SCAN": -23.0, "r²SCAN+rVV10": -22.9, "PBEsol": -18.1, "HSE06": -23.2, "DD-PBE0": -21.9, "r²SCAN's_slowest_and_fastest_cells": [-26.8, -19.2]}}, "by_cell": {"cell 1": {"search": "5 paths that a learned potential proposed, 165 pulls and 13 bands met 138 sites and 21 converged saddles, in 9,411 force calls, of which the last 4,837 gained little or nothing.", "barrier_eV": {"r²SCAN": 4.31, "r²SCAN+rVV10": 4.3, "PBEsol": 3.81, "HSE06": 4.35, "DD-PBE0": 4.26}, "r²SCAN": {"lowest_site": {"film's_bonds_changed": {"broken": {"Ta–N": 2}, "made": {"Ta–N": 1}}, "neighbours_Å": "N 1.85, N 1.89, N 1.91, N 1.92", "guest's_Bader_charge_e": 2.12, "cell's_moment_μB": 0, "film's_strain_energy_eV": 5.54, "atoms_within_3.6_Å_of_the_guest_xyz": "N -0.44 -1.35 1.18; N 1.45 -0.28 -1.18; N -1.51 0.73 -0.93; N 0.88 1.59 0.63; Ta 2.41 1.66 -0.92; Ta -3.20 -0.03 -0.09; N -2.72 0.26 1.76; N -2.75 -1.71 -0.90; Ta -1.31 2.09 -2.31; Ta -1.46 -1.12 2.84; N 2.15 -0.23 2.68; N 0.68 1.84 -2.90; Ta 2.70 -1.90 -1.22; Ta 0.09 3.49 0.63"}, "highest_top": {"distance_from_the_lowest_site_Å": 5.3, "film's_bonds_changed_since_then": {"broken": {"Ta–N": 8}, "made": {"Ta–N": 6}}, "neighbours_Å": "N 1.77, N 1.79, N 1.87, N 2.32, Ta 2.53", "guest's_Bader_charge_e": 1.91, "cell's_moment_μB": 0, "film's_strain_energy_eV": 6.09, "atoms_within_3.6_Å_of_the_guest_xyz": "N 0.74 1.61 -0.09; N -1.43 -1.08 0.00; N 1.38 -1.23 0.25; N 0.07 -0.08 2.32; Ta -0.30 -1.92 1.62; Ta 2.68 0.40 -0.25; N -0.34 -0.87 -2.58; Ta -2.10 -1.09 -1.87; Ta -0.84 2.85 0.55; N 2.33 0.76 -2.10; Ta 0.84 2.40 -2.13; N -2.52 2.24 0.01; N -1.26 2.23 2.45"}, "hops": [{"top_eV": 1.09, "neighbours_at_the_top_Å": "N 1.81, N 1.84, N 1.91", "next_site_eV": 0.28, "neighbours_there_Å": "N 1.85, N 1.89, N 1.93, N 1.96", "guest_moves_Å": 0.1, "film's_largest_move_Å": 0.5, "lesser_sites_passed": 2}, {"top_eV": 4.24, "neighbours_at_the_top_Å": "N 1.80, N 1.81, N 1.86, N 1.91", "next_site_eV": 2.07, "neighbours_there_Å": "N 1.86, N 1.92, N 1.98, N 2.05, N 2.13", "guest_moves_Å": 2.6, "film's_largest_move_Å": 1.7, "lesser_sites_passed": 9}, {"top_eV": 3.7, "neighbours_at_the_top_Å": "N 1.76, N 1.77, N 1.83, N 2.47", "next_site_eV": 3.0, "neighbours_there_Å": "N 1.80, N 1.84, N 1.87, N 1.89", "guest_moves_Å": 3.1, "film's_largest_move_Å": 1.1, "lesser_sites_passed": 2}, {"top_eV": 4.31, "neighbours_at_the_top_Å": "N 1.77, N 1.79, N 1.87, N 2.32, Ta 2.53", "next_site_eV": 1.41, "neighbours_there_Å": "N 1.79, N 1.83, N 1.86, N 1.90", "guest_moves_Å": 3.3, "film's_largest_move_Å": 1.7, "lesser_sites_passed": 3}, {"top_eV": 3.48, "neighbours_at_the_top_Å": "N 1.81, N 1.88, N 1.89, N 2.17, N 2.37", "next_site_eV": 2.34, "neighbours_there_Å": "N 1.83, N 1.86, N 1.92, N 1.93", "guest_moves_Å": 2.3, "film's_largest_move_Å": 1.0, "lesser_sites_passed": 3}, {"top_eV": 3.93, "neighbours_at_the_top_Å": "N 1.73, N 1.89, N 1.95, N 2.19, N 2.37, N 2.50", "next_site_eV": 1.41, "neighbours_there_Å": "N 1.78, N 1.81, N 1.84, N 1.89", "guest_moves_Å": 3.0, "film's_largest_move_Å": 1.8, "lesser_sites_passed": 4}], "film's_bonds_changed_at_the_end": {"broken": {"Ta–N": 3}, "made": {"Ta–N": 7}}, "lasting_change_in_the_film_eV": 0.79}}, "cell 2": {"search": "9 paths that a learned potential proposed, 135 pulls and 17 bands met 142 sites and 33 converged saddles, in 10,567 force calls, of which the last 5,126 gained little or nothing.", "barrier_eV": {"r²SCAN": 5.32, "r²SCAN+rVV10": 5.29, "PBEsol": 4.49, "HSE06": 5.34, "DD-PBE0": 5.06}, "r²SCAN": {"lowest_site": {"film's_bonds_changed": {"broken": {"Ta–N": 8}, "made": {"Ta–N": 7}}, "neighbours_Å": "N 1.79, N 1.82, N 1.84, N 1.88", "guest's_Bader_charge_e": 2.16, "cell's_moment_μB": 0, "film's_strain_energy_eV": 5.75, "atoms_within_3.6_Å_of_the_guest_xyz": "N -1.73 -0.41 -0.19; N 1.30 -1.13 -0.59; N 0.38 0.73 1.65; N 0.49 1.19 -1.37; Ta 2.41 0.31 -1.63; N 0.51 -2.31 1.89; Ta 2.19 1.68 1.43; Ta -3.13 0.77 0.74; Ta 1.79 -2.88 0.15; Ta 0.88 -0.74 3.20; Ta -1.47 1.90 -2.51; N 3.38 0.83 0.10; Ta -2.87 -2.05 -0.39"}, "highest_top": {"distance_from_the_lowest_site_Å": 5.2, "film's_bonds_changed_since_then": {"broken": {"Ta–N": 6}, "made": {"Ta–N": 10}}, "neighbours_Å": "N 1.78, N 1.86, N 1.90, N 2.49, N 2.50", "guest's_Bader_charge_e": 1.84, "cell's_moment_μB": 0, "film's_strain_energy_eV": 4.96, "atoms_within_3.6_Å_of_the_guest_xyz": "N -0.51 -1.20 -1.22; N 1.09 -0.95 1.17; N -0.31 1.24 1.40; N 1.80 1.71 0.12; N -2.03 1.43 -0.32; N -1.50 -1.57 1.32; Ta -0.16 2.61 -0.22; N -0.18 1.80 -2.01; Ta 0.07 -2.69 0.25; Ta 1.65 0.87 2.09; Ta -1.49 0.01 2.43; Ta 0.58 0.17 -2.92; N 1.98 -0.99 -2.36; N 1.94 -2.93 -0.32"}, "hops": [{"top_eV": 1.79, "neighbours_at_the_top_Å": "N 1.74, N 1.78, N 1.80", "next_site_eV": 1.04, "neighbours_there_Å": "N 1.80, N 1.81, N 1.86, N 1.87", "guest_moves_Å": 2.3, "film's_largest_move_Å": 1.3, "lesser_sites_passed": 3}, {"top_eV": 4.1, "neighbours_at_the_top_Å": "N 1.75, N 1.77, N 1.93", "next_site_eV": 2.47, "neighbours_there_Å": "N 1.88, N 1.93, N 1.94, N 2.03, N 2.05", "guest_moves_Å": 3.6, "film's_largest_move_Å": 0.9, "lesser_sites_passed": 2}, {"top_eV": 5.32, "neighbours_at_the_top_Å": "N 1.78, N 1.86, N 1.90, N 2.49, N 2.50", "next_site_eV": 1.19, "neighbours_there_Å": "N 1.81, N 1.84, N 1.85, N 1.89", "guest_moves_Å": 2.9, "film's_largest_move_Å": 1.7}, {"top_eV": 5.3, "neighbours_at_the_top_Å": "N 1.77, N 1.78, N 1.80, Ta 2.78", "next_site_eV": 1.61, "neighbours_there_Å": "N 1.85, N 1.86, N 1.86, N 1.89", "guest_moves_Å": 3.4, "film's_largest_move_Å": 1.8, "lesser_sites_passed": 4}, {"top_eV": 5.16, "neighbours_at_the_top_Å": "N 1.85, N 1.89, N 1.93, N 2.04, N 2.04, Ta 2.52", "next_site_eV": 2.82, "neighbours_there_Å": "N 1.78, N 1.85, N 1.92, N 1.96, Ta 2.62", "guest_moves_Å": 5.5, "film's_largest_move_Å": 0.6, "lesser_sites_passed": 4}, {"top_eV": 3.9, "neighbours_at_the_top_Å": "N 1.77, N 1.88, N 1.92, N 2.07, Ta 2.68", "next_site_eV": 3.85, "neighbours_there_Å": "N 1.76, N 1.85, N 1.89, N 1.93", "guest_moves_Å": 1.0, "film's_largest_move_Å": 0.3}], "film's_bonds_changed_at_the_end": {"broken": {"Ta–N": 6}, "made": {"Ta–N": 8}}, "lasting_change_in_the_film_eV": -1.98}}}, "doubts": ["Some of these results are doubtful; see the notes after them."], "notes_on_the_results": {"doubts": ["In cell 1 the guest leaves the film damaged, so a lower way probably exists, which may be a collective one."]}, "run_times": ["further relaxations at one charge, in r²SCAN at the searches' cutoff, in our DFT code, 2 runs (113 atoms): 2,337 to 3,753 s each on 8 vCPUs (AMD EPYC, Intel Xeon).", "a stretch of the search for hops, in r²SCAN at the searches' cutoff, in our DFT code, 7 runs (113 atoms): 293 to 8,197 s each on 16 vCPUs (AMD EPYC 9755, Intel Xeon, Intel Xeon 6975P-C).", "searches for saddles and their ends with a learned potential, and not DFT, 4 runs (113 atoms): 571 to 741 s each on one shared H100.", "saddles from proposed paths, in r²SCAN at the searches' cutoff, in our DFT code, 2 runs (113 atoms): 5,340 to 6,826 s each on 8 vCPUs (AMD EPYC 9755).", "bands that could complete a lower chain, in r²SCAN at the searches' cutoff, in our DFT code, 2 runs (113 atoms): 33 to 34 s each on one H100.", "single points in r²SCAN, with the search for lower states, in our DFT code, 8 runs (112 to 113 atoms): 231 to 1,160 s each on 8 vCPUs (AMD EPYC 9755, Intel Xeon 6975P-C).", "single points in r²SCAN, then r²SCAN+rVV10, then PBEsol, with the search for lower states, in our DFT code, 6 runs (113 atoms): 225 to 561 s each on 8 vCPUs (AMD EPYC 9755).", "single points in HSE06, then DD-PBE0, with the search for lower states, in our DFT code, 4 runs (113 atoms): 19 to 47 s each on one H100.", "single points in HSE06, then DD-PBE0, with the search for lower states, in our DFT code, 2 runs (113 atoms): 496 to 602 s each on 16 vCPUs (AMD EPYC 9755, Intel Xeon 6975P-C).", "relaxations of the film with the guest taken out, in r²SCAN at the searches' cutoff, in our DFT code, 2 runs (112 atoms): 270 to 303 s each on 4 vCPUs (AMD EPYC, AMD EPYC 9755)."]}